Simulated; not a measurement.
{"formula": "Y2Nb2GeSi", "space_group": "P4mm", "property": "a calculation that gave no result", "of": {"calculation": "magnetocrystalline anisotropy", "settings": {"functional": "r2SCAN", "self-consistent": false}}, "method": {"name": "magnetocrystalline anisotropy, for the crystal as relaxed in r²SCAN", "program": "dft"}, "notes": ["The remaining notes are on the crystal's structure and ground state.", "r²SCAN can give a metal moments that are too large, or that the real one lacks, and can choose the wrong order."], "structure": {"cell": {"a": 4.006, "c": 7.868}, "sites": [["Y", "1a", 0, 0, 0], ["Y", "1b", 0.5, 0.5, 0.2937], ["Nb", "2c", 0.5, 0, 0.6511], ["Ge", "1a", 0, 0, 0.407], ["Si", "1b", 0.5, 0.5, 0.8848]], "relaxed_in": "r²SCAN", "starting_structure": "a calculated one from the Open Quantum Materials Database"}, "ground_state": {"method": "r²SCAN", "program": "dft", "energy_above_hull_meV_per_atom": 13, "magnetic_order": "ferromagnetic"}, "notes_on_the_results": {"notes": ["The anisotropy is not settled, since the spins' response to spin–orbit coupling could not be solved."]}, "run_times": {"this_calculation": ["r²SCAN single point with force-theorem magnetic anisotropy, stopped by an error (6 atoms, 405 k-points, spin-polarised): 32 s on 16 vCPUs (AMD EPYC)."]}}